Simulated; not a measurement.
{"formula": "InGaS3", "space_group": "P6_1", "property": "Bader charges", "method": {"name": "r²SCAN, with Bader's analysis of the density", "program": "our DFT code", "known_error": "In our tests on over 100 crystals, our DFT code's and VASP's mean charges of an element differed by 0.01 e in the median, and by about 0.3 e at most, in perchlorates, where our DFT code's match a calculation with all the electrons."}, "notes": ["A Bader charge is not an oxidation state: in a salt it's usually smaller, and in an alloy it also counts how the atoms share the space.", "Our own script averages the atoms' charges, and gives any maximum of the density on a bond between two like atoms of a non-metal or metalloid to those atoms.", "The remaining notes are on the crystal's structure and ground state.", "The gap in r²SCAN is typically 20 to 30% too narrow, by our tests."], "structure": {"cell": {"a": 6.777, "c": 18.056}, "sites": [["In", "6a", 0.003, 0.3323, 0], ["Ga", "6a", 0.0152, 0.3319, 0.6387], ["S", "6a", 0.0021, 0.7074, 0.011], ["S", "6a", 0.0295, 0.6596, 0.3523], ["S", "6a", 0.0399, 0.366, 0.1489]], "relaxed_in": "r²SCAN", "starting_structure": "a calculated one from the Materials Cloud three-dimensional crystals database, as copied in the data set Massive Atomic Diversity"}, "values": {"mean_charges_e": {"In": 1.4, "Ga": 1.32, "S": -0.91}, "mean_basin_volumes_Å3": {"In": 17.4, "Ga": 12.5, "S": 29.9}}, "ground_state": {"method": "r²SCAN", "program": "our DFT code", "energy_above_hull_meV_per_atom": 0, "magnetic_order": "none"}, "run_times": {"this_property": ["Our DFT code, r²SCAN single point with Bader charges (30 atoms, 72 k-points): 26 s on 16 vCPUs (AMD EPYC)."]}}